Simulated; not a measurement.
{"step": "Al(Me-amd)* → Al* + Me-amd*", "abbreviations": {"Me-amd": "N,N'-dimethylacetamidinate, C4H9N2"}, "face": "RuAl(110)", "about": "Part of a network of reactions for the thermal atomic layer deposition of RuAl on itself. The slab was cut from the crystal at rev-vdW-DF2's lattice (a = 2.993 Å), and is 6.3 Å thick, with its lowest 50% of atoms held and Al and Ru outermost. In rev-vdW-DF2 its surface energy is 42% above that of the lowest face that was tried, (100), at chemical potentials midway between those of the film's equilibria with its two neighbouring solids. In rev-vdW-DF2's tests of this slab with Cl, CO and an adatom, a finer k-mesh than the energies' moved an energy of adsorption by up to 0.007 eV (0.4%), a wider cell (where the site was the same) by 0.01 eV (0.6%), and more held layers by 0.05 eV (2.7%), where the percentages are of those energies' mean size. The clean slab has no moment in rev-vdW-DF2, but r²SCAN+rVV10 has a magnetic state that is 1 meV an atom lower, which isn't used.", "method": "Plane-wave PAW DFT in our DFT code. rev-vdW-DF2 made the structures and vibrations, from starts that learned potentials proposed, and r²SCAN+rVV10, optB88-vdW and RPBE are single points on those structures. optB88-vdW is close kin to rev-vdW-DF2, so their agreement shows little, and RPBE has no dispersion, so it binds large fragments too weakly. A star marks what is adsorbed. Each fragment is alone in its cell on a clean face, where a film that grows is crowded and rough. Energies are electronic, with no zero-point energy unless they say so. The slab is Al32Ru32, with its lowest 32 atoms held, in a cell of 1.01 nm² by 25 Å, with a dipole correction. Its k-mesh is 2×2 shifted for structures and 3×3 for energies, which are extrapolated from a Gaussian smearing of 0.2 eV. Each energy had a search for lower electronic states. rev-vdW-DF2's also tested for a magnet, and the other methods have spin only where it found one. Wavenumbers are with the slab held still, so by the reduced mass the stretch of a bond to one of its atoms is too low, by up to about half where that atom is much the lighter. Reactants and products are each at their lowest found, and apart, from runs that aren't among those timed here. Atoms count as bonded within 1.22 times the sum of their covalent radii plus 0.1 Å, and hollows of different stacking aren't told apart.", "search": "The learned potential PET-MAD began 32 scans, and refined the lowest, which it also tried at 24 other places. Another learned potential climbed from 32 copies of the lowest tops. DFT tried 3 of the lowest paths, and a lower one may exist. Moves between sites and conformers are taken to be faster than the step. One calculator jumped between all these structures, which is the likely cause of any warning on its trajectory's energy.", "known_errors": ["Against 15 barriers of small molecules on Ru, Rh, Ir and NiAl, derived from measurements (three are those of functionals that match molecular beams, one of them RPBE), the mean absolute error was 0.41 eV (46% of the mean size) in rev-vdW-DF2, 0.50 (55%) in r²SCAN+rVV10, 0.35 (39%) in optB88-vdW and 0.16 (18%) in RPBE. On average rev-vdW-DF2 put the 7 from the gas 0.56 eV (77%) too low, the 5 splittings on the surface 0.29 eV (31%) too low and the 3 recombinations 0.28 eV (22%) too high. In rev-vdW-DF2, 29 differences between them of over 0.2 eV (0.87 on average) were 58% off, and 86% had the right sign. So rev-vdW-DF2 missed our pass mark (0.2 eV and 25%, with differences under 50% off and 85% right in sign). RPBE met it. Trends between faces are barely tested. No measured case had a halogen, a precursor or a large ligand, or was on Mo or a silicide.", "In all 26 whole reactions that were checked against tabulated enthalpies (of metal halides, carbonyls and RuO₄), all four methods put the way from the gaseous precursor to the film too far uphill, by a mean 1.6 to 1.9 eV a molecule (47% to 57% of the mean size). Their spread doesn't show this error, and how it's shared among the steps is unknown.", "A random 162 steps were searched again on PET-MAD alone, about three times as hard and from another seed. In rev-vdW-DF2 its top was over 0.1 eV lower (about 14% of a typical barrier) in 24, and that much higher in 11. Only 10 of the lower ones were converged saddles that lead to the products, and those were at most 0.5 eV lower.", "As a test of the program alone, VASP made r²SCAN+rVV10 single points on the same structures for 1099 steps of smaller fragments without spin. Its barriers differed from our DFT code's by a mean 0.004 eV (0.6% of their mean size), and by at most 0.03."], "outcome": "The top is a saddle that was converged on DFT's forces, with a negative curvature along its mode. DFT relaxations from its two sides gave the structures before and after it. Those could stop at 0.05 eV/Å, so either may be a shelf and no true minimum. It's the highest point of a path of several stages, not all of which DFT followed. An earlier saddle, 0.07 eV lower in rev-vdW-DF2, changes how the reactants are bound, and this top is from a further search that began beyond it.", "top_above_the_reactants_eV": {"rev-vdW-DF2": 0.74, "r²SCAN+rVV10": 0.77, "optB88-vdW": 0.84, "RPBE": 1.87, "range": "1.13 eV, 107% of their mean size (0.10 eV without RPBE)"}, "reaction_energy_eV": {"rev-vdW-DF2": 0.23, "r²SCAN+rVV10": 0.32, "optB88-vdW": 0.31, "RPBE": 0.96, "range": "0.73 eV, 160% of their mean size (0.09 eV without RPBE)", "signs": "agree"}, "rates": {"about": "By transition-state theory, at kT/h over the highest in free energy of the top and the two sides, with no tunnelling, diffusion or count of equivalent paths. Where two fragments meet, a constant is per site, and is to be multiplied by both coverages. The adsorbate's atoms vibrate harmonically on a rigid slab, with imaginary modes and those under 50 cm⁻¹ raised to that, which understates the entropy of what is loosely bound.", "°C": [200, 300, 400], "forward": {"rev-vdW-DF2_zero_point_change_to_the_top_eV": -0.04, "rev-vdW-DF2_prefactor_over_the_top_at_300_°C_per_s": "1.9e+10", "log10_rate_constant_per_s": {"rev-vdW-DF2": [2.9, 4.1, 5.0], "r²SCAN+rVV10": [2.6, 3.9, 4.8], "optB88-vdW": [1.8, 3.2, 4.3], "RPBE": [-9.2, -5.8, -3.5], "range": [12.1, 9.9, 8.5], "range_without_RPBE": [1.1, 0.9, 0.7]}}, "backward": {"rev-vdW-DF2_zero_point_change_to_the_top_eV": -0.06, "rev-vdW-DF2_prefactor_over_the_top_at_300_°C_per_s": "1.1e+12", "log10_rate_constant_per_s": {"rev-vdW-DF2": [7.1, 8.0, 8.6], "r²SCAN+rVV10": [7.9, 8.6, 9.2], "optB88-vdW": [6.9, 7.8, 8.5], "RPBE": [2.9, 4.5, 5.6], "range": [5.0, 4.1, 3.6], "range_without_RPBE": [1.0, 0.8, 0.7]}}}, "in_rev-vdW-DF2": {"apart": {"Al(Me-amd)*": "Al to 2 Al and 2 Ru", "Al*": "Al to 2 Al and 2 Ru", "Me-amd*": "N to 1 Ru (×2)"}, "along_the_path": {"before": {"eV_against_the_top_on_the_structures_mesh": -0.07, "parting_Al1–N6_Å": 2.07, "bonded": "Al to 2 Al and 2 Ru; N to 1 Ru; N to 1 Al"}, "top": {"eV_against_the_top_on_the_structures_mesh": 0.0, "parting_Al1–N6_Å": 2.87, "bonded": "Al to 2 Al and 2 Ru; N to 1 Al and 1 Ru (×2)"}, "after": {"eV_against_the_top_on_the_structures_mesh": -0.03, "parting_Al1–N6_Å": 2.98, "bonded": "Al to 2 Al and 2 Ru; N to 1 Al and 1 Ru (×2)"}}, "at_the_top": {"bonds_to_the_slab_Å": {"Al1–Ru(s)": [2.37, 2.54], "Al1–Al(s)": [2.76, 2.95], "N6–Ru(s)": [2.24], "N6–Al(s)": [2.35], "N12–Al(s)": [2.02], "N12–Ru(s)": [2.3]}, "own_bonds_Å": {"C2–N6": 1.47, "N6–C7": 1.34, "C7–C8": 1.5, "C7–N12": 1.38, "N12–C13": 1.47}, "bader_charge_e": 0.05, "bader_charges_e": {"Al1": 0.87, "C2": 0.32, "N6": -1.22, "C7": 0.9, "C8": 0.02, "N12": -1.28, "C13": 0.31}, "work_function_eV": {"clean": 4.91, "with_it": 3.62}, "d_band_centre_of_the_bonded_atoms_when_clean_eV": -0.83, "largest_move_of_a_slab_atom_Å": 0.21, "wavenumbers_cm-1": "123i 64 96 105 145 155 166 186 208 238 243 280 289 336 350 422 500 524 596 778 926 989 1013 1052 1069 1076 1098 1112 1301 1339 1347 1361 1378 1401 1402 1415 1427 1444 1462 2660 2705 2898 2944 2946 2989 3007 3022 3061", "structure_Å": "Al1 0.00 0.00 1.92; C2 -2.67 -2.44 2.70; H3 -1.71 -2.60 3.21; H4 -2.83 -3.32 2.03; H5 -3.49 -2.45 3.44; N6 -2.61 -1.20 1.92; C7 -3.23 -0.11 2.39; C8 -4.09 -0.14 3.62; H9 -4.82 -0.96 3.56; H10 -3.49 -0.29 4.53; H11 -4.65 0.79 3.72; N12 -3.05 1.08 1.72; C13 -3.11 2.30 2.54; H14 -2.47 2.20 3.44; H15 -2.66 3.15 1.96; H16 -4.13 2.59 2.83; Al(s) 1.40 -1.30 -0.07; Al(s) -1.96 1.15 0.03; Ru(s) 0.63 1.24 0.00; Ru(s) -1.23 -1.35 0.16; Al(s) -3.83 -1.32 -0.08; Ru(s) -4.60 1.19 0.02"}}, "run_times": ["a search for a fragment's poses with the learned potential PET-MAD (80 atoms): 699 s on 16 vCPUs (AMD EPYC).", "a search for a step's saddles with the learned potential PET-MAD, 2 runs (80 atoms): 852 to 1,773 s each on 16 vCPUs (AMD EPYC, Intel Xeon).", "rev-vdW-DF2 search for a saddle and its ends in our DFT code, with the learned potential PET-MAD choosing the steps, 3 runs (80 atoms): 311 to 741 s each on 16 vCPUs (AMD EPYC).", "rev-vdW-DF2 relaxation of a slab in our DFT code (64 atoms): 22 s on 16 vCPUs (AMD EPYC).", "rev-vdW-DF2 single point on a slab in our DFT code, with a search for lower electronic states, 3 runs (64 to 80 atoms): 15 to 615 s each on 16 vCPUs (AMD EPYC, Intel Xeon).", "r²SCAN+rVV10 single point on a slab in our DFT code, with a search for lower electronic states, 2 runs (64 to 80 atoms): 93 to 202 s each on 16 vCPUs (AMD EPYC, Intel Xeon).", "optB88-vdW single point on a slab in our DFT code, with a search for lower electronic states, 2 runs (64 to 80 atoms): 29 to 86 s each on 16 vCPUs (AMD EPYC).", "RPBE single point on a slab in our DFT code, with a search for lower electronic states, 2 runs (64 to 80 atoms): 24 to 36 s each on 16 vCPUs (AMD EPYC, Intel Xeon).", "searches for saddles and their ends with a learned potential, and not DFT (80 atoms): 21 s on one shared H100.", "rev-vdW-DF2 force constants of an adsorbate by finite differences in our DFT code, 3 runs (80 atoms): 273 to 917 s each on 16 vCPUs (AMD EPYC, Intel Xeon)."]}